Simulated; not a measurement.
{"material": "monolayer phosphorene on Mo(100)", "family": "contacts to monolayer semiconductors", "design": {"channel": "phosphorene", "contact": "Mo", "face": "(100)"}, "system": "monolayer phosphorene on Mo(100)", "channel": "phosphorene", "contact": "Mo", "contact_structure": "bcc", "contact_face": "(100)", "method": "One unstrained sheet on a slab of the contact, relaxed in r²SCAN+rVV10 by our DFT code, with 0.1 eV of Gaussian smearing, from a structure that the learned potential PET-MAD had chosen and relaxed. The free sheet's HSE06 band edges, with spin–orbit shifts from r²SCAN in VASP, are placed by the electrostatic potential at the sheet's innermost atoms. The values are the cells' weighted mean.", "check_against_measurements": {"summary": "Against published spectra of 18 monolayers on clean conductors (such as those of Bruix et al.), hole barriers were 0.20 eV off (root mean square, and 0.64 at worst), and the change from one channel to another 0.13 eV off, while three monolayer transistors' electron barriers (Xing et al. and Liu et al.) were 0.16 to 0.63 eV under the calculated ones. The change from one contact to another is much less sure: in those spectra it was 0.23 eV off, no better than predicting no change (0.20), and in devices, mostly of thicker flakes that were calculated as one sheet, it was 0.34 eV off against 0.42, a gain that rests on one laboratory's series, with only 5 of 14 large calculated changes measured at half their size or more. One more measured contact gave no result, as its relaxation didn't settle. A later comparison, with one spectrum each of MoSSe, WSSe, PtTe₂, phosphorene, arsenene and PbI₂ (such as that of Sakano et al.), was worse: their hole barriers were 0.38 eV off (0.73 for phosphorene), and a change of channel 0.41 eV, against 0.73 for predicting none. Beyond those, only the dichalcogenides of Mo and W, PtSe₂, InSe and GaSe were compared. The other properties, the metallic compounds and most of the other contacts weren't.", "properties": {"electron barrier": {"bar": "missed, with an error of 0.23 eV in a change of contact in spectra, against 0.20 for predicting no change, though it met the bar in devices and, over all the spectra, for a change of channel", "least_change_taken_as_resolved": "0.45 eV"}, "hole barrier": {"bar": "missed, with an error of 0.23 eV in a change of contact in spectra, against 0.20 for predicting no change, though it met the bar in devices and, over all the spectra, for a change of channel", "least_change_taken_as_resolved": "0.45 eV"}}, "failed": {"a barrier's change between two contacts, against spectra": "an error in a change of 0.23 eV, against a bar of 0.40 and 0.20 for predicting no change, though it beat that against devices"}}, "limits": "This is an ideal, clean and static contact to an undoped sheet, unlike a metal that is evaporated straight onto one. The free sheet's edges are moved rigidly, which leaves out the contact's screening of the gap and the mixing of their states. Barriers read from transistors can be far lower. Only pure Fe, Co and Ni have spin, and no charge density wave is looked for, though a contact's free top layer can relax into one. The sheet can shift one thin slab's work function by up to about 0.3 eV.", "caution": "Some of these results are doubtful; see the notes after them.", "definitions": "The electron barrier is the sheet's conduction edge less the Fermi level, and the hole barrier the Fermi level less its valence edge. The spacing is between the two facing planes of atoms. The work of separation parts the two without letting either relax.", "free_sheet": {"structure": "black phosphorus", "lattice_A": [3.287, 4.587], "ionisation_energy_eV": 5.432, "electron_affinity_eV": 3.915}, "values": {"electron_barrier_eV": 0.836, "hole_barrier_eV": 0.681, "work_function_of_slab_underside_eV": 3.894, "vacuum_level_change_on_adding_sheet_eV": 0.657, "rigid_work_of_separation_J_per_m2": 6.772, "spacing_between_outer_planes_A": 1.542}, "cells": [{"contact_thickness": "6 planes", "contact_strains": [0.0317, -0.0143], "area_A2": 60.3, "weight": 0.5, "values": {"electron_barrier_eV": 0.79, "hole_barrier_eV": 0.727, "work_function_of_slab_underside_eV": 3.882, "vacuum_level_change_on_adding_sheet_eV": 0.633, "rigid_work_of_separation_J_per_m2": 6.677, "spacing_between_outer_planes_A": 1.546}, "largest_force_eV_per_A": 0.027, "structure_from_learned_potential": {"cell_A": [[0.0, 4.587, 0.0], [-13.147, 0.0, 0.0], [0.0, 0.0, 25.703]], "symbols": ["P", "P", "P", "P", "P", "P", "P", "P", "P", "P", "P", "P", "P", "P", "P", "P", "Mo", "Mo", "Mo", "Mo", "Mo", "Mo", "Mo", "Mo", "Mo", "Mo", "Mo", "Mo", "Mo", "Mo", "Mo", "Mo", "Mo", "Mo", "Mo", "Mo", "Mo", "Mo", "Mo", "Mo", "Mo", "Mo", "Mo", "Mo", "Mo", "Mo", "Mo", "Mo", "Mo", "Mo", "Mo", "Mo"], "positions_A": [[-21.577, 3.64, 18.523], [-20.015, 5.118, 18.085], [-19.819, 4.94, 15.778], [-21.698, 7.517, 16.357], [-18.365, 3.82, 18.703], [-16.692, 5.358, 18.702], [-16.834, 6.089, 16.623], [-18.22, 7.678, 16.62], [-15.037, 4.066, 18.089], [-13.473, 5.545, 18.515], [-13.347, 6.254, 16.349], [-15.241, 8.83, 15.78], [-11.874, 3.979, 18.565], [-10.031, 5.206, 18.561], [-9.791, 5.771, 16.459], [-12.109, 8.0, 16.461], [-2.132, 2.067, 14.811], [0.026, -0.029, 14.637], [-6.629, 2.53, 14.811], [-4.38, 0.005, 14.827], [-10.956, 2.293, 14.69], [-8.791, 0.031, 14.637], [0.026, 2.24, 13.111], [-10.957, 0.0, 13.095], [-4.383, 2.295, 13.126], [-2.186, -0.083, 13.066], [-8.791, 2.348, 13.109], [-6.579, 0.086, 13.067], [-10.956, 2.293, 11.55], [-8.764, 0.0, 11.55], [-2.191, 2.293, 11.55], [-13.147, 0.0, 11.55], [-6.573, 2.293, 11.55], [-4.382, 0.0, 11.55], [-8.764, 2.293, 10.009], [-6.573, 0.0, 10.009], [-13.147, 2.293, 10.009], [-10.956, 0.0, 10.009], [-4.382, 2.293, 10.009], [-2.191, 0.0, 10.009], [-6.573, 2.293, 8.345], [-4.382, 0.0, 8.345], [-10.956, 2.293, 8.345], [-8.764, 0.0, 8.345], [-2.191, 2.293, 8.345], [0.0, 0.0, 8.345], [-4.382, 2.293, 7.0], [-2.191, 0.0, 7.0], [-8.764, 2.293, 7.0], [-6.573, 0.0, 7.0], [-13.147, 2.293, 7.0], [-10.956, 0.0, 7.0]]}, "structure_after_dft": {"cell_A": [[0.0, 4.587, 0.0], [-13.147, 0.0, 0.0], [0.0, 0.0, 25.703]], "symbols": ["P", "P", "P", "P", "P", "P", "P", "P", "P", "P", "P", "P", "P", "P", "P", "P", "Mo", "Mo", "Mo", "Mo", "Mo", "Mo", "Mo", "Mo", "Mo", "Mo", "Mo", "Mo", "Mo", "Mo", "Mo", "Mo", "Mo", "Mo", "Mo", "Mo", "Mo", "Mo", "Mo", "Mo", "Mo", "Mo", "Mo", "Mo", "Mo", "Mo", "Mo", "Mo", "Mo", "Mo", "Mo", "Mo"], "positions_A": [[-21.592, 3.651, 18.492], [-20.015, 5.127, 18.099], [-19.81, 4.931, 15.769], [-21.713, 7.472, 16.298], [-18.342, 3.823, 18.672], [-16.712, 5.351, 18.671], [-16.829, 6.09, 16.582], [-18.226, 7.67, 16.582], [-15.038, 4.048, 18.098], [-13.461, 5.526, 18.488], [-13.338, 6.29, 16.292], [-15.246, 8.83, 15.769], [-11.874, 3.966, 18.526], [-10.034, 5.21, 18.527], [-9.817, 5.752, 16.421], [-12.09, 8.013, 16.42], [-2.148, 2.083, 14.808], [0.006, -0.034, 14.621], [-6.615, 2.504, 14.809], [-4.382, -0.0, 14.832], [-10.958, 2.292, 14.629], [-8.77, 0.034, 14.622], [0.027, 2.248, 13.103], [-10.955, -0.001, 13.09], [-4.382, 2.294, 13.101], [-2.195, -0.071, 13.07], [-8.791, 2.339, 13.104], [-6.57, 0.072, 13.071], [-10.956, 2.293, 11.548], [-8.764, 0.0, 11.548], [-2.191, 2.293, 11.548], [-13.147, 0.0, 11.548], [-6.573, 2.293, 11.548], [-4.382, 0.0, 11.548], [-8.764, 2.293, 10.022], [-6.573, 0.0, 10.022], [-13.147, 2.293, 10.022], [-10.956, 0.0, 10.022], [-4.382, 2.293, 10.022], [-2.191, 0.0, 10.022], [-6.573, 2.293, 8.394], [-4.382, 0.0, 8.394], [-10.956, 2.293, 8.394], [-8.764, 0.0, 8.394], [-2.191, 2.293, 8.394], [0.0, 0.0, 8.394], [-4.382, 2.293, 7.036], [-2.191, 0.0, 7.036], [-8.764, 2.293, 7.036], [-6.573, 0.0, 7.036], [-13.147, 2.293, 7.036], [-10.956, 0.0, 7.036]]}}, {"contact_thickness": "7 planes", "contact_strains": [0.0317, -0.0143], "area_A2": 60.3, "weight": 0.5, "values": {"electron_barrier_eV": 0.882, "hole_barrier_eV": 0.635, "work_function_of_slab_underside_eV": 3.905, "vacuum_level_change_on_adding_sheet_eV": 0.681, "rigid_work_of_separation_J_per_m2": 6.866, "spacing_between_outer_planes_A": 1.538}, "largest_force_eV_per_A": 0.023, "structure_from_learned_potential": {"cell_A": [[0.0, 4.587, 0.0], [-13.147, 0.0, 0.0], [0.0, 0.0, 27.286]], "symbols": ["P", "P", "P", "P", "P", "P", "P", "P", "P", "P", "P", "P", "P", "P", "P", "P", "Mo", "Mo", "Mo", "Mo", "Mo", "Mo", "Mo", "Mo", "Mo", "Mo", "Mo", "Mo", "Mo", "Mo", "Mo", "Mo", "Mo", "Mo", "Mo", "Mo", "Mo", "Mo", "Mo", "Mo", "Mo", "Mo", "Mo", "Mo", "Mo", "Mo", "Mo", "Mo", "Mo", "Mo", "Mo", "Mo", "Mo", "Mo", "Mo", "Mo", "Mo", "Mo"], "positions_A": [[-10.031, 3.975, 20.151], [-8.434, 5.541, 20.101], [-8.561, 6.253, 17.935], [-9.797, 8.001, 18.046], [-6.867, 4.065, 19.669], [-5.216, 5.363, 20.281], [-5.073, 6.089, 18.2], [-6.671, 8.829, 17.361], [-3.543, 3.825, 20.286], [-1.891, 5.117, 19.665], [-2.093, 4.94, 17.357], [-3.688, 7.679, 18.205], [-0.329, 3.638, 20.104], [1.271, 5.202, 20.147], [1.032, 5.766, 18.044], [-0.202, 7.516, 17.935], [-2.127, 2.538, 16.405], [0.032, 0.033, 16.223], [-6.634, 2.06, 16.405], [-4.38, 0.002, 16.413], [-10.955, 2.3, 16.283], [-8.794, -0.024, 16.225], [0.025, 2.347, 14.672], [-10.955, 0.003, 14.659], [-4.383, 2.296, 14.681], [-2.184, 0.082, 14.635], [-8.79, 2.245, 14.673], [-6.582, -0.077, 14.636], [-10.956, 2.293, 13.151], [-8.764, 0.0, 13.151], [-2.191, 2.293, 13.151], [-13.147, 0.0, 13.151], [-6.573, 2.293, 13.151], [-4.382, 0.0, 13.151], [-8.764, 2.293, 11.536], [-6.573, 0.0, 11.536], [-13.147, 2.293, 11.536], [-10.956, 0.0, 11.536], [-4.382, 2.293, 11.536], [-2.191, 0.0, 11.536], [-6.573, 2.293, 10.012], [-4.382, 0.0, 10.012], [-10.956, 2.293, 10.012], [-8.764, 0.0, 10.012], [-2.191, 2.293, 10.012], [0.0, 0.0, 10.012], [-4.382, 2.293, 8.342], [-2.191, 0.0, 8.342], [-8.764, 2.293, 8.342], [-6.573, 0.0, 8.342], [-13.147, 2.293, 8.342], [-10.956, 0.0, 8.342], [-2.191, 2.293, 7.0], [0.0, 0.0, 7.0], [-6.573, 2.293, 7.0], [-4.382, 0.0, 7.0], [-10.956, 2.293, 7.0], [-8.764, 0.0, 7.0]]}, "structure_after_dft": {"cell_A": [[0.0, 4.587, 0.0], [-13.147, 0.0, 0.0], [0.0, 0.0, 27.286]], "symbols": ["P", "P", "P", "P", "P", "P", "P", "P", "P", "P", "P", "P", "P", "P", "P", "P", "Mo", "Mo", "Mo", "Mo", "Mo", "Mo", "Mo", "Mo", "Mo", "Mo", "Mo", "Mo", "Mo", "Mo", "Mo", "Mo", "Mo", "Mo", "Mo", "Mo", "Mo", "Mo", "Mo", "Mo", "Mo", "Mo", "Mo", "Mo", "Mo", "Mo", "Mo", "Mo", "Mo", "Mo", "Mo", "Mo", "Mo", "Mo", "Mo", "Mo", "Mo", "Mo"], "positions_A": [[-10.038, 3.961, 20.114], [-8.441, 5.515, 20.081], [-8.558, 6.281, 17.906], [-9.81, 8.004, 18.011], [-6.863, 4.037, 19.679], [-5.196, 5.35, 20.249], [-5.077, 6.088, 18.16], [-6.666, 8.817, 17.351], [-3.565, 3.824, 20.248], [-1.898, 5.136, 19.678], [-2.097, 4.944, 17.35], [-3.686, 7.672, 18.16], [-0.32, 3.658, 20.079], [1.276, 5.212, 20.113], [1.048, 5.756, 18.01], [-0.202, 7.48, 17.903], [-2.128, 2.532, 16.411], [0.015, 0.023, 16.219], [-6.635, 2.056, 16.412], [-4.382, 0.0, 16.417], [-10.957, 2.295, 16.233], [-8.778, -0.021, 16.219], [0.031, 2.341, 14.647], [-10.955, 0.001, 14.634], [-4.382, 2.293, 14.638], [-2.182, 0.076, 14.617], [-8.795, 2.246, 14.648], [-6.582, -0.075, 14.618], [-10.956, 2.293, 13.135], [-8.764, 0.0, 13.135], [-2.191, 2.293, 13.135], [-13.147, 0.0, 13.135], [-6.573, 2.293, 13.135], [-4.382, 0.0, 13.135], [-8.764, 2.293, 11.551], [-6.573, 0.0, 11.551], [-13.147, 2.293, 11.551], [-10.956, 0.0, 11.551], [-4.382, 2.293, 11.551], [-2.191, 0.0, 11.551], [-6.573, 2.293, 10.023], [-4.382, 0.0, 10.023], [-10.956, 2.293, 10.023], [-8.764, 0.0, 10.023], [-2.191, 2.293, 10.023], [0.0, 0.0, 10.023], [-4.382, 2.293, 8.389], [-2.191, 0.0, 8.389], [-8.764, 2.293, 8.389], [-6.573, 0.0, 8.389], [-13.147, 2.293, 8.389], [-10.956, 0.0, 8.389], [-2.191, 2.293, 7.037], [0.0, 0.0, 7.037], [-6.573, 2.293, 7.037], [-4.382, 0.0, 7.037], [-10.956, 2.293, 7.037], [-8.764, 0.0, 7.037]]}}], "notes_on_the_results": {"notes": ["in the first cell, the atoms of the sheet's lowest plane lie from 1.05 to 1.86 Å over the contact's top plane, and the barriers are means over places that differ by up to 0.05 eV", "in the second cell, the atoms of the sheet's lowest plane lie from 1.03 to 1.84 Å over the contact's top plane, and the barriers are means over places that differ by up to 0.05 eV", "a bond in the sheet has changed by over 10%, so the barriers only say where the free sheet's edges would lie"]}, "run_times": ["starting structure from the learned potential PET-MAD, 2 runs (52 to 58 atoms): 45 to 48 s each on 16 vCPUs (AMD EPYC).", "r²SCAN+rVV10 relaxation in our DFT code, 2 runs (52 to 58 atoms): 165 to 279 s each on 16 vCPUs (AMD EPYC, Intel Xeon).", "r²SCAN+rVV10 single point in our DFT code, 2 runs (52 to 58 atoms): 82 to 116 s each on 16 vCPUs (AMD EPYC).", "r²SCAN+rVV10 single points on the whole and its two parts in our DFT code, 2 runs (52 to 58 atoms): 116 to 252 s each on 16 vCPUs (AMD EPYC, Intel Xeon)."]}